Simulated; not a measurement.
{"formula": "LaCo2Ge2", "space_group": "I4/mmm", "property": "orbital make-up of the electronic states", "method": {"name": "r²SCAN, with Löwdin's projections of the states", "program": "our DFT code", "known_error": "In our tests on 61 crystals, our DFT code and VASP agreed within 0.05 eV on a centre and 1 point on a share nine times in ten, but another choice of orbitals often changes a share by 10 to 60% of itself, and typically moves a centre by 0.1 eV, or by 0.3 for an early metal's d and 0.7 for a metal's p."}, "notes": ["Our DFT code projects the states on free atoms' orbitals, made orthogonal by Löwdin's method, and our own script averages over energy, so counts and shares are approximate.", "A shell's centre is the mean energy of the middle 80% of its filled states, over all its element's atoms, and its marks are the means around their 10% and 90% points. Its count includes its share of the bonds, so a formally empty shell has one too.", "Energies are from the Fermi level, and states are counted down to −12 eV, or −17 for La 5d, Ge 4s and Ge 4p. A shell may have gaps between its marks, so its centre is a mean and needn't be a level. Weight in a distant band can pull a mark far out, and the centre too.", "Densities of states are of both spins, and are converged to about 5%, except beside narrow peaks and in dips. Those at the Fermi level are averaged over about 0.1 eV, so beside a steep edge they take in its tail.", "The rest of the states lies in shells that aren't named, such as most elements' outer s, or in no orbital, as between the atoms. Most metals' empty p shells aren't projected on, so their neighbours' counts and shares take in part of that weight.", "The d shell of La is wide enough to take in part of the neighbours' states, so its weight in the filled states and at the Fermi level can be too high.", "The f shell of La is empty in the free atom, so its count is mixed in from other states, and its weight in the filled states and at the Fermi level depends much on the projection.", "The remaining notes are on the crystal's structure and ground state.", "r²SCAN can give a metal moments that are too large, or that the real one lacks, and can choose the wrong order."], "caution": "The crystal's structure or ground state is in some doubt; see the notes after the results.", "structure": {"cell": {"a": 4.141, "c": 10.112}, "sites": [["La", "2a", 0, 0, 0], ["Co", "4d", 0, 0.5, 0.25], ["Ge", "4e", 0, 0, 0.3621]], "relaxed_in": "r²SCAN", "starting_structure": "a calculated one from the Materials Project"}, "values": {"filled_shells": {"La 5d": {"electrons_per_atom": 2.2, "centre_eV": -2.74, "lower_mark_eV": -8.4, "upper_mark_eV": -0.4}, "La 4f": {"electrons_per_atom": 0.2, "centre_eV": -1.84, "lower_mark_eV": -5.3, "upper_mark_eV": -0.3}, "Co 3d": {"electrons_per_atom": 7.9, "centre_eV": -1.95, "lower_mark_eV": -3.6, "upper_mark_eV": -0.7}, "Ge 4s": {"electrons_per_atom": 1.4, "centre_eV": -9.07, "lower_mark_eV": -10.3, "upper_mark_eV": -5.4}, "Ge 4p": {"electrons_per_atom": 3.0, "centre_eV": -3.2, "lower_mark_eV": -5.9, "upper_mark_eV": -1.1}}, "states_at_the_fermi_level_per_eV_per_atom": 0.64, "mean_states_per_eV_per_atom_in_ranges_from_the_fermi_level": {"−1.5 to 0 eV": 1.12, "−0.3 to 0 eV": 0.7, "0 to 0.3 eV": 0.54, "0 to 1.5 eV": 0.58}, "shares_at_the_fermi_level_percent": {"Co 3d": 50, "La 5d": 22, "Ge 4p": 17, "La 4f": 2, "Ge 4s": 2, "the rest": 6}, "states_at_the_fermi_level_per_eV_per_atom_of_its_element": {"La 5d": 0.72, "La 4f": 0.076, "Co 3d": 0.8, "Ge 4s": 0.028, "Ge 4p": 0.27}}, "ground_state": {"method": "r²SCAN", "program": "our DFT code", "energy_above_hull_meV_per_atom": 0, "magnetic_order": "antiferromagnetic"}, "notes_on_the_results": {"notes": ["Within 1.5 eV of the Fermi level the density of states, per eV and atom and averaged over about 0.1 eV, is highest (1.82) at −1.25 eV. It stays above half of that from −1.83 to −0.73 eV. Within 1.5 eV of the Fermi level it is lowest (0.29) at the upper end of that range.", "The remaining notes are on the crystal's structure and ground state.", "In its magnetic order, a distortion strains the crystal by up to 1.2%, which is averaged out in the structure that is given."]}, "run_times": {"this_property": ["Our DFT code, r²SCAN single point with density of states (10 atoms, 294 k-points, 1,859-point k-mesh for the density of states, spin-polarised): 63 s on 16 vCPUs (AMD EPYC)."]}}